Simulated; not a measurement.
{"formula": "AgNb4S8", "space_group": "R3m", "property": "a calculation that gave no result", "of": {"calculation": "magnetocrystalline anisotropy", "settings": {"functional": "r2SCAN", "self-consistent": false}}, "method": {"name": "magnetocrystalline anisotropy, for the crystal as relaxed in r²SCAN+rVV10", "program": "dft"}, "notes": ["The remaining notes are on the crystal's structure and ground state.", "r²SCAN+rVV10 can give a metal moments that are too large, or that the real one lacks, and can choose the wrong order."], "caution": "The crystal's structure or ground state is in some doubt; see the notes after the results.", "structure": {"cell": {"a": 3.355, "c": 76.315}, "sites": [["Ag", "3a", 0, 0, 0], ["Nb", "3a", 0, 0, 0.0449], ["Nb", "3a", 0, 0, 0.1231], ["Nb", "3a", 0, 0, 0.5369], ["Nb", "3a", 0, 0, 0.6147], ["S", "3a", 0, 0, 0.1831], ["S", "3a", 0, 0, 0.2239], ["S", "3a", 0, 0, 0.4361], ["S", "3a", 0, 0, 0.4768], ["S", "3a", 0, 0, 0.6908], ["S", "3a", 0, 0, 0.7314], ["S", "3a", 0, 0, 0.9283], ["S", "3a", 0, 0, 0.9685]], "relaxed_in": "r²SCAN+rVV10", "starting_structure": "a calculated one from the Materials Project"}, "ground_state": {"method": "r²SCAN+rVV10", "program": "dft", "energy_above_hull_meV_per_atom": 8, "magnetic_order": "ferromagnetic", "kind_of_order_is_decided_in_this_method": false}, "notes_on_the_results": {"notes": ["The anisotropy is not settled, since the spins' response to spin–orbit coupling could not be solved.", "The remaining notes are on the crystal's structure and ground state.", "The crystal's relaxation moved far from the starting structure.", "Another structure of this formula, one built by analogy with a form of AgTa₄S₈, in space group P-1, lies 8 meV per atom below the crystal.", "The magnetic order is undecided, since the lowest states are too close to rank with confidence."]}, "run_times": {"this_calculation": ["r²SCAN single point with force-theorem magnetic anisotropy, stopped by an error (13 atoms, 196 k-points, spin-polarised): 59 s on 16 vCPUs (AMD EPYC)."]}}